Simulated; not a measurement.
{"formula": "YMgCo", "space_group": "Cmcm", "property": "plasma frequency and Fermi velocity", "method": {"name": "r²SCAN", "program": "The DFT code and BoltzTraP2 26.3.1", "known_error": "In our tests on 28 metals, its plasma frequencies missed the measured ones by 13% in the median and were mostly too high, most of all in the magnets Fe and FeSn, at 1.7 and 2.6 times the measured."}, "notes": ["BoltzTraP2 interpolated the bands from 1632 irreducible k-points. The sums over the Fermi surface are at 300 K, without spin–orbit coupling. The plasma frequency is Drude's, unscreened. All electrons are taken to have one mean free path λ, which isn't calculated. Correlations that make electrons heavier are left out.", "These are the figures of the magnetic order that is given, and can change much with that order.", "The remaining notes are on the crystal's structure and ground state.", "r²SCAN puts the magnetic metals Cr, Fe and Co too low in energy beside many of their compounds, so one that has been made can seem unstable, most of all where that element is among its competing phases.", "r²SCAN can give a metal moments that are too large, or that the real one lacks, and can choose the wrong order."], "values": {"plasma_frequency_eV": 3.05, "rms_fermi_velocity_1e5_m_per_s": 4.36, "resistivity_times_mean_free_path_1e-16_ohm_m2": 25.0, "lowest_plasma_frequency_eV": 2.46, "highest_plasma_frequency_eV": 3.55, "resistivity_times_mean_free_path_along_best_axis_1e-16_ohm_m2": 19.2, "resistivity_times_mean_free_path_along_worst_axis_1e-16_ohm_m2": 31.1}, "structure": {"cell": {"a": 3.947, "b": 17.55, "c": 3.808}, "sites": [["Y", "4c", 0, 0.0888, 0.25], ["Mg", "4c", 0, 0.2969, 0.25], ["Co", "4c", 0, 0.4671, 0.25]], "relaxed_in": "r²SCAN", "starting_structure": "a calculated one from the Alexandria database"}, "ground_state": {"method": "r²SCAN", "program": "dft", "energy_above_hull_meV_per_atom": 14, "magnetic_order": "antiferromagnetic"}, "notes_on_the_results": {"notes": ["The plasma frequency is 3.55 eV along c, 3.03 along a and 2.46 along b, with a root mean square of 3.05. On their own k-mesh, these sums have 0.41 states per eV and atom at the Fermi level.", "The resistivity times λ is 19.2 × 10⁻¹⁶ Ω m² along c, 28.1 along a and 31.1 along b, with a harmonic mean of 25.0."]}, "run_times": {"this_property": ["r²SCAN single point with band energies, 9 runs (12 atoms, 360 k-points, spin-polarised): from 29 s (bands at 88 k-points) to 1.9 min (bands at 576 k-points) on 16 vCPUs (AMD EPYC), summing to 8.1 min.", "BoltzTraP2, band interpolation and Boltzmann transport, 4 runs (12 atoms): from 3 s (14 bands, 88 irreducible k-points) to 15 s (16 bands, 1,632 irreducible k-points) on 4 vCPUs (Intel Xeon), summing to 28 s.", "Together these used 2.2 vCPU-hours."]}}